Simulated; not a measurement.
{"formula": "C4H8Cl2GeO2", "space_group": "C2/c", "property": "band gap under pressure", "method": {"name": "r²SCAN+rVV10, from cells of slightly less and more volume with the shape and atoms relaxed, at 0 K", "program": "dft", "known_error": "In our tests of r²SCAN on nine mostly stiff crystals without moments, the gap's dE/d ln V was on average 1.0 eV from the measured one and its dE/dP 7 meV per GPa, though a soft crystal's error per GPa can be many times that."}, "notes": ["Its molecules, chains or layers are only weakly bound to one another, so the modulus, and any slope per GPa, is rough.", "The remaining notes are on the crystal's structure and ground state.", "The gap in r²SCAN+rVV10 is typically 20 to 30% too narrow, by our tests."], "caution": "Some of these results are doubtful; see the notes after them.", "structure": {"cell": {"a": 7.521, "b": 11.63, "c": 8.576, "beta": 96.42}, "sites": [["Ge", "4e", 0, 0.0234, 0.25], ["H", "8f", 0.1211, 0.3599, 0.9066], ["H", "8f", 0.1205, 0.4313, 0.4075], ["H", "8f", 0.1636, 0.2899, 0.7294], ["H", "8f", 0.1636, 0.3603, 0.2314], ["C", "8f", 0.0984, 0.3631, 0.7784], ["C", "8f", 0.0984, 0.434, 0.2791], ["O", "8f", 0.1817, 0.4645, 0.7239], ["Cl", "8f", 0.0173, 0.1592, 0.4465]], "relaxed_in": "r²SCAN+rVV10", "starting_structure": "a measured one from the Crystallography Open Database"}, "values": {"gap_slope_with_pressure_meV_per_GPa": -102, "gap_slope_with_log_volume_eV": 1.43, "least_direct_gap_slope_with_log_volume_eV": 1.64, "hydrostatic_bulk_modulus_GPa": 14.0}, "ground_state": {"method": "r²SCAN+rVV10", "program": "dft", "energy_above_hull_meV_per_atom": 179, "band_gap_eV": 4.38, "magnetic_order": "none"}, "notes_on_the_results": {"notes": ["With 2% less and more volume (steps of 0.02 in ln V), and the shape and atoms relaxed, the pressure changes by +0.30 and −0.26 GPa, which is a bulk modulus of 14.0 GPa. Each 1% of volume changes a by 0.14%, b by 0.34% and c by 0.52%, and the angles too.", "The r²SCAN+rVV10 gap changes by −31 meV when squeezed and by +26 meV when stretched, so dE/d ln V is 1.43 eV and dE/dP is −101.7 meV per GPa.", "The least direct gap changes by −35 meV when squeezed and by +31 meV when stretched, so its dE/d ln V is 1.64 eV and its dE/dP is −116.8 meV per GPa.", "Its elastic constants didn't settle whether the structure is mechanically stable, and these results are for it with its symmetry kept."]}, "run_times": {"this_property": ["r²SCAN+rVV10 relaxation in a fixed cell, 9 runs (34 atoms, 135 k-points): from 15 s (1 step) to 39 s (6 steps) on 16 vCPUs (AMD EPYC), summing to 4.4 min.", "r²SCAN+rVV10 single point with band energies, 3 runs (34 atoms, 24 k-points, bands at 61 k-points): 11 to 12 s each on 16 vCPUs (AMD EPYC), summing to 35 s.", "Together these used 79 vCPU-minutes."]}}